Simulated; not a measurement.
{"formula": "BaPtBi", "space_group": "C2/m", "property": "plasma frequency and Fermi velocity", "method": {"name": "r²SCAN+rVV10", "program": "The DFT code and BoltzTraP2 26.3.1", "known_error": "In our tests on 28 metals, its plasma frequencies missed the measured ones by 13% in the median and were mostly too high, most of all in the magnets Fe and FeSn, at 1.7 and 2.6 times the measured."}, "notes": ["BoltzTraP2 interpolated the bands from 914 irreducible k-points. The sums over the Fermi surface are at 300 K, without spin–orbit coupling. The plasma frequency is Drude's, unscreened. All electrons are taken to have one mean free path λ, which isn't calculated. Correlations that make electrons heavier are left out."], "values": {"plasma_frequency_eV": 3.18, "rms_fermi_velocity_1e5_m_per_s": 4.95, "resistivity_times_mean_free_path_1e-16_ohm_m2": 28.5, "lowest_plasma_frequency_eV": 0.96, "highest_plasma_frequency_eV": 4.29, "resistivity_times_mean_free_path_along_best_axis_1e-16_ohm_m2": 20.2, "resistivity_times_mean_free_path_along_worst_axis_1e-16_ohm_m2": 142}, "structure": {"cell": {"a": 13.103, "b": 4.55, "c": 6.345, "beta": 102.64}, "sites": [["Ba", "4i", 0.1203, 0, 0.2913], ["Pt", "4i", 0.2143, 0, 0.8784], ["Bi", "4i", 0.3954, 0, 0.2511]], "relaxed_in": "r²SCAN+rVV10", "starting_structure": "a calculated one from the Alexandria database"}, "ground_state": {"method": "r²SCAN+rVV10", "program": "dft", "energy_above_hull_meV_per_atom": 15, "magnetic_order": "none"}, "notes_on_the_results": {"notes": ["The plasma frequency is 4.29 eV at 21° from [101], 3.32 along b and 0.96 at 18° from [10−1], with a root mean square of 3.18. On their own k-mesh, these sums have 0.49 states per eV and atom at the Fermi level.", "The resistivity times λ is 20.2 × 10⁻¹⁶ Ω m² along b, 20.5 at 22° from [101] and 142 at 17° from [10−1], with a harmonic mean of 28.5.", "The remaining notes are on the crystal's structure and ground state.", "Spin–orbit coupling takes the ground state's density of states at the Fermi level from 0.48 to 0.60 per eV per atom."]}, "run_times": {"this_property": ["r²SCAN+rVV10 single point with band energies, 5 runs (6 atoms, 240 k-points): from 7 s (bands at 119 k-points) to 26 s (bands at 320 k-points) on 16 vCPUs, summing to 73 s.", "BoltzTraP2, band interpolation and Boltzmann transport, 3 runs (6 atoms, 3 bands): from 3 s (119 irreducible k-points) to 5 s (914 irreducible k-points) on 4 vCPUs (AMD EPYC), summing to 12 s.", "Together these used 20 vCPU-minutes."]}}